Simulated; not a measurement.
{"defect": "one of the stack's own Si–Si bonds", "passivant": "2 F", "place": "0.7 Å into the Si₀.₅Ge₀.₅ from interface 2, relaxed Si₀.₅Ge₀.₅(001) under SiO₂", "stack": "SiO₂ on relaxed Si₀.₅Ge₀.₅(001)", "series": ["the passivants of one bond (at Si2–Si7, one of the stack's own Si–Si bonds) in a stack of SiO₂ on relaxed Si₀.₅Ge₀.₅(001), by the passivant"], "model": "The clean cell has 212 atoms and is 11.1 × 11.1 Å in the plane. It repeats 18 Å of Si₀.₅Ge₀.₅ and 12 Å of amorphous SiO₂, with no vacuum. In the plane the Si₀.₅Ge₀.₅ has r²SCAN's lattice constant (a = 5.550 Å). The alloy is ordered, but its atoms that bond to the film's anions are all Si, and those that bear H are Ge. Its band edges are those of a 16-atom cell, which in r²SCAN lay within 0.06 eV (about 10% of the gap) of the mean of six random 64-atom ones. The film is one small, fully bonded network of about 2.2 g/cm³, which stands in for the glass. The channel's atoms with one, two and three bonds to O number 5, 2 and 1 at interface 1, and 4, 3 and 2 at interface 2. The cell is one of 48 networks that were annealed by switching bonds under a model of springs, with four H atoms on chosen sorts of site. The learned potential PET-MAD relaxed the lowest, and r²SCAN chose among eight for a low energy, a clean gap, a small field in the channel and a usual density. The cell was aged until 47 anneals and pushes with PET-MAD proposed nothing that r²SCAN put 0.01 eV lower. r²SCAN then relaxed its atoms and its period. A real interface has many local structures, and this is only one.", "method": "Plane-wave PAW DFT in our DFT code, with waves that fade out about a cutoff of 510 eV and end at 561, the one k-point (¼, ¼, ¼) and 0.01 eV of Gaussian smearing. The meta-GGA r²SCAN and the screened hybrid HSE06 each relaxed all the atoms, at a fixed lattice. The learned potential PET-MAD, which knows no charge, relaxed 44 starts of the bare defect and 54 with the passivant, and proposed their forms. Rough neutral single points, and then the relaxed states' orbitals, suggested which charges could be stable with the Fermi level between about -1.6 and 2.5 eV on HSE06's scale below. No charge past ±4 was tried, nor past ±2 in a cell that differs from the clean one only by an O atom or an added H. r²SCAN relaxed the likeliest forms, and any that were built by rule, with the charge +2, +1 or 0 when bare and +2, +1 or 0 with the passivant. In each charge that the bare defect or the passivated one held, it also relaxed any new form among the lowest two that another learned potential found from those forms and 32 or more distortions. For the bare and the passivated defect that search had two rounds, whose starts and forms are counted together, repeats included. The second had more and other distortions, and handed up to twice as many forms to r²SCAN. HSE06 relaxed the lowest of them, and further starts. Each charge's lowest state was then solved again with a free spin and a search for lower electronic states. A charge counts only if it stays at the defect, and its periodic images are removed by this study's own solution of Komsa and Pasquarello's model for layered dielectrics. The single points are only of the charges that HSE06 holds. So small a cell can't show a shallow level. A layer's band edges are calculated apart, in the same functional on a k-mesh, and lined up by the potential at its inner atoms. They are the bulk material's, and lack a thin layer's confinement, though a monolayer's are those of the lone sheet. A crystal's have r²SCAN's shift from spin–orbit coupling, which nothing else has, and a glass's lie in the tails of its bands. No energy has vibrations or temperature.", "known_errors": "Against 10 measured activation energies of H₂'s reaction with dangling bonds and of the H's loss, with zero-point terms, HSE06 was 0.35 eV off on average (16% of their size). That missed our marks, but beat predicting no change between like cases. The others' mean misses were: HISS 0.36 eV (17%), r²SCAN 0.39 eV (18%). At the Si and Ge of a channel, its barriers counted from H₂ in the gas were on average 0.33 eV too low (21%), and its energies to free an H atom 0.48 eV too high (18%). Some of the measured barriers count from H₂ dissolved in the oxide, which could move that first error by 0.1 eV (6%) either way. Those are all in Si, SiGe, SiC or SiO₂, and no other material's, passivant's or step's energy was checked. r²SCAN's anharmonic X–H stretches were on average 2.6% from 12 measured ones, some of them on free surfaces. That failed our check, as it did no better between like cases than predicting no change. Against 10 measured levels of dangling bonds at Si and SiC under SiO₂, HSE06 was 0.58 eV off on average (28% of the gap). That failed our check, as it did no better between like cases than predicting no change. On Si its +1/0 levels were on average 0.31 eV too low (28%), and its 0/−1 levels 0.13 eV too high (12%). On SiC those of a C adatom over a second-layer C, which may not be the measured centre, were 2.01 eV too high (62%). Against 46 measured levels of main-group defects in bulk crystals, placed in the middle of such stacks' channels, HSE06 gave a value for 43, and was 0.13 eV off on average (7% of the gap). That missed our marks, but beat predicting no change between like cases. Against 24 measured levels of transition metals placed likewise, HSE06 was 0.18 eV off on average (13% of the gap). That passed our check. Against 9 measured levels in insulators, which are less surely assigned, HSE06 gave a value for 7, and was 0.54 eV off on average (8% of the insulator's calculated gap), mostly too low. That missed our marks, but beat predicting no change between like cases. Against 36 measured valence offsets at insulators, HSE06 was 0.73 eV off on average (36% of their size), mostly too low. That missed our marks, but beat predicting no change between like cases. HSE06's isotropic hyperfine couplings were a median of 22% from 9 measured ones. That missed our marks, but beat predicting no change between like cases. This stack's HSE06 barrier for electrons from Si₀.₅Ge₀.₅ into amorphous SiO₂, as a mean over its interfaces, is 0.82 eV (27%) under one laboratory's measurement. A 4×4 k-mesh moved r²SCAN's formation energies of seven defects by up to 0.03 eV (about 1%) in a stack on Si that is 12 Å wide, and a Si vacancy's by 0.18 eV (about 5%) in one of 11 Å. The search for forms had one round unless the method says two, and it can miss a lower one, above all in a glass. After one round, a harder search put some charge over 0.1 eV lower in r²SCAN in 18 of 70 random defects, by 0.55 eV on average (19% of those formation energies) and up to 1.3. After two, a third round did so in 8 of 50 others, by 0.47 eV on average (23% of those formation energies) and up to 1.0. A state with fewer than two unpaired electrons had our DFT code's light search for lower electronic states, and its standard one lowered none of 180 such states. In 139 defects, VASP's r²SCAN levels on the same structures differed by 0.02 eV on average (0.8% of the first layer's HSE06 gap). In 73 cases drawn at random, a wider search from another seed found a passivated form over 0.1 eV lower in r²SCAN for 21, by up to 3.44 eV (74% of its binding energy). In 69 cases, VASP's r²SCAN binding energy on the same structures differed by 0.03 eV on average (0.5%).", "notes": ["The lone interstitial: In HSE06's charge +1 it brings the new bonds Si53–F213 and Si62–F213. In HSE06's charge −1 it brings the new bond Si53–F213.", "Bare: Other charges were tried only in r²SCAN, which gave none that HSE06 took up. This cell can't show a shallow level.", "With the passivant: At a level outside the gap of Si₀.₅Ge₀.₅, one of the two charges would in time give its carrier to those bands. It stays at the defect here, since this thin cell's gap is wider or its own atoms hold it."], "conventions": "Edges, levels and orbitals count from each functional's own valence edge of Si₀.₅Ge₀.₅, where that layer comes nearest to the bare defect, though a lone interstitial inside that layer counts from the edge at its own place. A built-in field makes that edge vary with depth, which moves any energy that changes the charge. A binding energy is what it takes to remove the passivant, and a reaction energy is negative where passivation gives energy off. An energy at an edge or at mid-gap has the Fermi level there in Si₀.₅Ge₀.₅, and each defect in its lowest held charge. Atoms keep their numbers in the clean stack, added ones follow those, and z runs across the layers. Each near atom is at its periodic image nearest the defect, so a bond may cross the cell's edge. An IAO charge is an atom's charge in our DFT code's intrinsic atomic orbitals.", "band_edges_eV": {"HSE06": {"Si₀.₅Ge₀.₅": {"valence": 0.0, "conduction": 0.93}, "amorphous SiO₂": {"valence": -4.26, "conduction": 3.21}}, "HISS": {"Si₀.₅Ge₀.₅": {"valence": 0.0, "conduction": 1.18}, "amorphous SiO₂": {"valence": -4.79, "conduction": 3.76}}, "TASK": {"Si₀.₅Ge₀.₅": {"valence": 0.0, "conduction": 0.9}, "amorphous SiO₂": {"valence": -4.02, "conduction": 4.48}}, "r²SCAN": {"Si₀.₅Ge₀.₅": {"valence": 0.0, "conduction": 0.6}, "amorphous SiO₂": {"valence": -3.64, "conduction": 2.73}}, "G₀W₀ from HSE06, in the bulk crystal, on HSE06's scale, with no like correction to the defect's levels": {"known_error": "G₀W₀'s edges aren't shown to be better than the hybrids'. It has no vertex terms or vibrations, its gap of Si is 1.41 eV, or 26% over the 1.12 measured at room temperature, and a start from r²SCAN made seven crystals' gaps 6 to 15% narrower.", "Si₀.₅Ge₀.₅": {"valence": -0.55, "conduction": 0.62}}}, "binding_energy_eV": {"against 2 free F atoms": {"with both in charge 0": {"HSE06": 9.07, "HISS": 9.36, "r²SCAN": 9.62}, "at the valence edge": {"HSE06": 9.07, "HISS": 9.36, "r²SCAN": 9.62}, "at mid-gap": {"HSE06": 9.07, "HISS": 9.36, "r²SCAN": 9.62}, "at the conduction edge": {"HSE06": 9.07, "HISS": 9.36, "r²SCAN": 9.62}}, "against 2 separate atoms of interstitial F, as found at one place 8.8 Å into the Si₀.₅Ge₀.₅": {"at the valence edge, where HSE06 gives that the charge +1": {"HSE06": 2.86, "r²SCAN": 3.37}, "at mid-gap, where HSE06 gives that the charge +1": {"HSE06": 3.79, "r²SCAN": 3.81}, "at the conduction edge, where HSE06 gives that the charge −1": {"HSE06": 2.94, "r²SCAN": 3.21}}}, "reaction_energy_at_mid-gap_eV": {"exchanging atoms with F₂ molecules": {"HSE06": -7.52, "HISS": -8.07, "r²SCAN": -7.91}, "from 2 HF, giving off H₂": {"HSE06": -1.71, "HISS": -1.98, "r²SCAN": -2.28}}, "effect on the gap of Si₀.₅Ge₀.₅": {"bare, it is neutral across the gap; with the passivant, it is neutral across the gap": ["HSE06", "HISS", "TASK", "r²SCAN"]}, "lowest_held_charges_as_the_Fermi_level_rises_through_that_gap": {"bare": {"HSE06": ["0"], "HISS": ["0"], "TASK": ["0"], "r²SCAN": ["0"]}, "passivated": {"HSE06": ["0"], "HISS": ["0"], "TASK": ["0"], "r²SCAN": ["0"]}}, "charge_transition_levels_eV": {"bare": "No deep level was found.", "passivated": {"+2/0": {"HSE06": -0.74, "HISS": -0.69, "TASK": -0.9, "r²SCAN": -0.86}}}, "agreement_of_the_functionals": {"spread_of_the_binding_energy_at_mid-gap": "0.55 eV, or 6% of HSE06's binding energy", "all_give_the_reaction_with_the_elements_one_sign": true}, "bare_at_mid-gap_in_HSE06": [{"charge": "0", "net_spin_moment_mu_B": 0, "atoms": [{"atom": "Si2", "bonds_angstrom": {"O168": 1.658, "Si12": 2.384, "Ge13": 2.402, "Si7": 2.441}, "bond_angles_degrees": [99.6, 109.8, 110.7, 110.9, 111.4, 113.6], "iao_charge": 0.56, "iao_charge_in_the_clean_stack": 0.56}, {"atom": "Si7", "bonds_angstrom": {"O180": 1.681, "Si16": 2.325, "Si15": 2.349, "Si2": 2.441}, "bond_angles_degrees": [100.5, 105.7, 106.1, 107.1, 111.7, 125.4], "iao_charge": 0.49, "iao_charge_in_the_clean_stack": 0.49}], "distances_across_the_defect_angstrom": {"Si2–Si7": 2.44}, "largest_move_of_a_host_atom_angstrom": {"within 5 Å": 0.0, "beyond": 0.0}, "included_correction_for_periodic_images_eV": 0.0}], "passivated_in_HSE06": [{"charge": "+2", "net_spin_moment_mu_B": 0, "atoms": [{"atom": "F213", "bonds_angstrom": {"Si7": 1.572}, "iao_charge": -0.51}, {"atom": "F214", "bonds_angstrom": {"Si7": 1.702, "Si2": 2.022}, "bond_angles_degrees": [142.3], "iao_charge": -0.48}, {"atom": "Si2", "bonds_angstrom": {"O168": 1.604, "F214": 2.022, "Si12": 2.374, "Ge13": 2.397}, "bond_angles_degrees": [93.1, 94.2, 104.2, 115.4, 118.9, 121.2], "iao_charge": 0.97, "iao_charge_in_the_clean_stack": 0.56}, {"atom": "Si7", "bonds_angstrom": {"F213": 1.572, "O180": 1.591, "F214": 1.702, "Si16": 2.299}, "bond_angles_degrees": [102.1, 104.7, 105.9, 108.5, 116.7, 117.4], "iao_charge": 1.5, "iao_charge_in_the_clean_stack": 0.49}, {"atom": "Si15", "bonds_angstrom": {"O111": 1.608, "Si23": 2.32, "Ge20": 2.378}, "bond_angles_degrees": [117.9, 118.2, 121.6], "iao_charge": 0.77, "iao_charge_in_the_clean_stack": 0.58}], "distances_across_the_defect_angstrom": {"Si2–Si7": 3.53}, "new_bonds_angstrom": {"Si2–F214": 2.02, "Si7–F213": 1.57, "Si7–F214": 1.7}, "broken_bonds_angstrom": {"Si2–Si7": 3.53, "Si7–Si15": 3.34}, "largest_move_of_a_host_atom_angstrom": {"within 5 Å": 0.75, "beyond": 0.4}, "localised_orbitals": [{"eV": 0.04, "spin": "both", "filling": 0.0, "share_on_the_near_atoms": 0.58, "largest_shares": {"Si15": 0.35}}, {"eV": 0.75, "spin": "both", "filling": 0.0, "share_on_the_near_atoms": 0.48, "largest_shares": {"Si2": 0.21, "Si12": 0.06, "F214": 0.05, "Ge13": 0.04}}], "included_correction_for_periodic_images_eV": 0.13}, {"charge": "0", "net_spin_moment_mu_B": 0, "atoms": [{"atom": "F213", "bonds_angstrom": {"Si7": 1.615}, "iao_charge": -0.55}, {"atom": "F214", "bonds_angstrom": {"Si2": 1.63}, "iao_charge": -0.54}, {"atom": "Si2", "bonds_angstrom": {"F214": 1.63, "O168": 1.634, "Si12": 2.361, "Ge13": 2.4}, "bond_angles_degrees": [95.8, 99.9, 101.2, 115.1, 116.9, 120.9], "iao_charge": 1.09, "iao_charge_in_the_clean_stack": 0.56}, {"atom": "Si7", "bonds_angstrom": {"F213": 1.615, "O180": 1.65, "Si16": 2.279, "Si15": 2.344}, "bond_angles_degrees": [95.3, 100.5, 100.9, 108.3, 113.4, 131.2], "iao_charge": 1.09, "iao_charge_in_the_clean_stack": 0.49}], "distances_across_the_defect_angstrom": {"Si2–Si7": 3.97}, "new_bonds_angstrom": {"Si2–F214": 1.63, "Si7–F213": 1.61}, "broken_bonds_angstrom": {"Si2–Si7": 3.97}, "largest_move_of_a_host_atom_angstrom": {"within 5 Å": 1.03, "beyond": 0.21}, "included_correction_for_periodic_images_eV": 0.0, "near_atoms_angstrom": {"Si7": [1.03, 0.61, 0.11], "F214": [-1.06, -0.57, -0.1], "O180": [1.11, -0.08, -1.39], "Si15": [-0.59, 2.01, 1.08], "Si16": [1.93, -0.68, 1.76], "F213": [2.16, 1.76, -0.02], "Si2": [-2.12, -1.81, 0.01], "Si126": [1.46, -1.55, -1.99], "O111": [-1.11, 2.83, -0.25], "O161": [0.1, -2.18, -2.57], "Ge20": [-2.22, 0.83, 2.5], "O168": [-2.34, -2.13, -1.58], "Si6": [3.15, -1.87, 0.27], "Si138": [-1.43, -1.82, -2.89], "Ge13": [-0.81, -3.43, 1.2], "Si12": [-3.74, -0.62, 1.25], "O163": [3.99, -0.78, -0.59], "Ge24": [3.41, 0.9, 2.76], "O172": [3.69, 1.22, -2.31], "O207": [2.98, 3.64, -1.4], "Si136": [3.73, 2.81, -2.55], "Si8": [3.55, 4.02, 0.08], "Ge11": [4.8, 2.29, 1.24]}}], "higher_forms_with_the_passivant": {"charge 0": {"r²SCAN": [{"eV_higher": 0.11, "net_spin_moment_mu_B": 0, "new_bonds_angstrom": {"Si2–F213": 1.62, "Si7–F214": 1.64}, "broken_bonds_angstrom": {"Si2–Si7": 3.94}}, {"eV_higher": 0.17, "net_spin_moment_mu_B": 0, "new_bonds_angstrom": {"Si2–F214": 1.61, "Si7–F213": 1.61}, "broken_bonds_angstrom": {"Si2–Si7": 4.26}}, {"eV_higher": 0.69, "net_spin_moment_mu_B": 0, "new_bonds_angstrom": {"Si7–F214": 1.61, "Si15–F213": 1.64}, "broken_bonds_angstrom": {"Si7–Si15": 3.28}}]}}, "charges_tried_and_not_held_with_the_passivant": {"HSE06": {"+1": "a hole lay in the stack's own filled states, wholly or in part"}, "r²SCAN": {"+1": "a hole lay in the stack's own filled states, wholly or in part"}}, "run_times": ["r²SCAN relaxation in our DFT code, 36 runs (212 to 213 atoms): 49 to 928 s each on 16 vCPUs (AMD EPYC, AMD EPYC 9755, AMD EPYC 9R45, Intel Xeon, Intel Xeon 6975P-C).", "search of the defect's forms with the learned potential PET-MAD, 6 runs (212 to 214 atoms): 193 to 356 s each on 16 vCPUs (AMD EPYC, Intel Xeon).", "r²SCAN single point with a search for lower states in our DFT code, 5 runs (212 to 213 atoms): 140 to 383 s each on 16 vCPUs (AMD EPYC, Intel Xeon).", "r²SCAN rough single points on the proposed forms in our DFT code, 12 runs (212 to 214 atoms): 27 to 260 s each on 16 vCPUs (AMD EPYC 9755, Intel Xeon, Intel Xeon 6975P-C, Intel Xeon Platinum 8259CL).", "relaxations with a learned potential, and not DFT, 12 runs (212 to 214 atoms): 2 to 15 s each on one shared H100.", "HSE06 relaxation in our DFT code, 7 runs (212 to 213 atoms): 252 to 2,204 s each on 16 vCPUs (AMD EPYC, Intel Xeon).", "HSE06 single point with a search for lower states in our DFT code, 4 runs (212 to 214 atoms): 34 to 36 s each on one H100.", "HSE06 single point with a search for lower states in our DFT code, 3 runs (212 to 213 atoms): 656 to 1,132 s each on 32 vCPUs (AMD EPYC 9755, Intel Xeon).", "HISS single point with a search for lower states in our DFT code (212 atoms): 631 s on 32 vCPUs (AMD EPYC).", "HISS single point with a search for lower states in our DFT code (212 atoms): 56 s on one H200.", "TASK single point with a search for lower states in our DFT code, 2 runs (212 atoms): 108 to 552 s each on 16 vCPUs (AMD EPYC, Intel Xeon).", "r²SCAN relaxation in our DFT code, 14 runs (212 to 214 atoms): 11 to 28 s each on one H100.", "r²SCAN single point with a search for lower states in our DFT code, 3 runs (213 to 214 atoms): 11 to 15 s each on one H100.", "HSE06 relaxation in our DFT code, 3 runs (214 atoms): 18 to 42 s each on one H100.", "HISS single point with a search for lower states in our DFT code, 2 runs (214 atoms): 48 to 49 s each on one H100.", "TASK single point with a search for lower states in our DFT code, 2 runs (214 atoms): 12 to 16 s each on one H100."]}